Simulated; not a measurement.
{"formula": "Y3MoO6", "space_group": "R-3", "property": "pair of antisites", "of": {"defect": "Mo and Y on each other's sites", "charge": 0}, "method": {"name": "r²SCAN+U (U = 2.7 eV on Mo) supercell, relaxed in a fixed cell", "program": "dft", "known_error": "It wasn't checked against measurement; in our tests larger cells changed it by up to 0.52 eV, and may change it by more where the two atoms aren't neighbours or leave their sites."}, "notes": ["Two nearby atoms of unlike elements, from among Mo and Y, were exchanged in an antiferromagnetic supercell of 80 atoms that repeats every 9.5 Å, and all atoms were relaxed in the fixed cell.", "Only the neutral defect was calculated, though in a crystal with a gap a charged one may cost less.", "An element's sites are numbered in the order in which the structure lists them.", "The remaining notes are on the crystal's structure and ground state.", "The gap in r²SCAN+U may be too narrow, but a U on Mo or W can also open a gap in a crystal that is really a metal.", "r²SCAN+U can choose the wrong magnetic order, or give one to a crystal that really has none."], "caution": "Some of these results are doubtful; see the notes after them.", "structure": {"cell": {"a": 9.478, "c": 10.968}, "sites": [["Y", "18f", 0.041, 0.2665, 0.2057], ["Mo", "3a", 0, 0, 0], ["Mo", "3b", 0, 0, 0.5], ["O", "18f", 0.0266, 0.2121, 0.4039], ["O", "18f", 0.0279, 0.1859, 0.8767]], "relaxed_in": "r²SCAN+U (U = 2.7 eV on Mo)", "starting_structure": "a calculated one from the Alexandria database"}, "values": {"energy_to_exchange_two_nearby_atoms_eV": 0.91}, "ground_state": {"method": "r²SCAN+U", "program": "dft", "energy_above_hull_meV_per_atom": 0, "magnetic_order": "antiferromagnetic"}, "notes_on_the_results": {"notes": ["The cheapest pair is Mo2–Y (3.43 Å), whose exchange takes 0.91 eV.", "The mean distance to the atoms that were nearest to each site goes from 2.17 to 2.26 Å with Y on Mo2's site (6 O) and from 2.28 to 2.20 Å with Mo on Y's site (6 O).", "The exchanged atoms' moments: Mo +1.8 μB, against −1.8 on its own site. Each is counted in a sphere whose size follows the atom's shortest bond, so part of a change can come from that. It has a net moment of 6.00 μB. The crystal's gap in r²SCAN+U is 3.35 eV, and the swap leaves no level deep in it, and no free electrons or holes.", "With a U, electrons can settle in several states. Those beside the swap weren't fully searched, and no start moved an electron between atoms, so a lower state may have been missed.", "A learned potential (PET-OMat) gave DFT its first guesses, and found no other low minimum by pushing the atoms around this pair, leaving aside any in which it goes back. Also relaxed: another Mo2–Y (3.43 Å), at the same energy; a third Mo2–Y (3.43 Å), at the same energy; a fourth Mo2–Y (3.43 Å), at the same energy; a further Mo2–Y (3.43 Å), at the same energy; a further Mo2–Y (3.43 Å), at the same energy; Mo1–Y (3.26 Å), 0.61 eV higher; another Mo1–Y (3.26 Å), 0.61 eV higher; a third Mo1–Y (3.26 Å), 0.61 eV higher; a fourth Mo1–Y (3.26 Å), 0.61 eV higher; a further Mo1–Y (3.26 Å), 0.61 eV higher; a further Mo1–Y (3.26 Å), 0.61 eV higher."]}, "run_times": {"this_property": ["The learned potential PET-OMat, relaxations of a supercell with an antisite pair (80 atoms, 12 defect positions): 78 s on 16 vCPUs (AMD EPYC).", "r²SCAN+U relaxation in a fixed cell, 19 runs (80 atoms, 4 k-points, spin-polarised): from 35 s to 58 s (both of those: 4 steps) on 16 vCPUs (AMD EPYC), summing to 16 min.", "r²SCAN+U single point, 20 runs (spin-polarised): from 19 s (40 atoms, 2×2×2 k-mesh) to 1.8 min (80 atoms, 18 k-points) on 16 vCPUs (AMD EPYC), summing to 17 min.", "Together these used 9.3 vCPU-hours.", "Its runs, timed or not, include those on the perfect crystal."]}}